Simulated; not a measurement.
{"material": "amorphous Sb₃₅Ge₂₅Se₄₀", "nominal_atomic_percent": {"Ge": 25.0, "Sb": 35.0, "Se": 40.0}, "how_its_cells_were_made": "A learned potential (a NEP) cooled 6 melts of about 100 atoms (starting temperature 1200 K) at 0.7 K/ps, under 0.3 GPa, and another, PET-MAD, annealed them. VASP, in r²SCAN+rVV10 without spin, then relaxed each glass's atoms and volume at 0 K. The melts were cooled under a load, which was chosen to bring six trial glasses near their measured densities. So fast a quench leaves more disorder than a real glass has, and the composition may really crystallise or unmix.", "cell": "Number 1 of 6. One cell's values scatter about the glass's.", "atoms_in_the_cell": {"Ge": 24, "Sb": 34, "Se": 39}, "structure": {"method": "A learned potential's quench, last relaxed in r²SCAN+rVV10 by our DFT code.", "cubic_cell_side_angstrom": 14.114, "positions_angstrom": {"Ge": [[8.2, 13.67, 1.9], [5.67, 4.84, 10.76], [13.79, 1.52, 13.55], [4.85, 0.35, 8.65], [2.63, 4.38, 8.72], [2.47, 13.63, 12.55], [11.77, 13.13, 1.37], [3.32, 2.15, 7.69], [13.43, 7.24, 9.25], [8.6, 12.07, 8.19], [8.24, 0.47, 13.58], [1.9, 7.5, 6.22], [13.39, 5.31, 12.81], [3.34, 3.19, 13.79], [4.46, 13.58, 14.04], [10.67, 11.62, 4.42], [1.63, 7.6, 3.8], [4.12, 5.26, 12.62], [8.11, 3.11, 2.49], [6.26, 11.54, 8.79], [12.08, 12.49, 7.21], [1.74, 6.04, 12.14], [7.45, 5.65, 7.82], [10.58, 13.56, 13.37]], "Sb": [[1.92, 7.15, 9.76], [5.12, 5.42, 4.5], [4.08, 10.44, 4.58], [5.66, 9.06, 9.62], [9.49, 10.15, 0.37], [1.77, 4.59, 1.5], [1.76, 2.01, 11.93], [1.22, 9.77, 10.81], [3.75, 1.03, 3.53], [1.18, 10.78, 8.12], [9.64, 4.19, 4.69], [7.52, 6.37, 0.59], [9.43, 8.25, 9.96], [11.77, 5.15, 9.06], [8.74, 13.55, 5.94], [5.78, 10.04, 2.0], [1.11, 0.91, 6.92], [0.47, 12.04, 13.38], [4.19, 10.44, 12.15], [10.6, 10.29, 7.93], [8.53, 2.86, 10.89], [2.57, 10.44, 0.53], [12.91, 7.84, 13.73], [6.4, 11.86, 13.29], [12.55, 8.97, 11.07], [4.96, 2.62, 5.64], [6.41, 13.41, 10.79], [10.85, 0.89, 7.31], [13.61, 8.68, 7.01], [13.89, 3.34, 5.96], [9.01, 3.26, 7.95], [6.98, 1.36, 7.26], [0.19, 13.92, 1.47], [11.62, 7.5, 4.14]], "Se": [[3.4, 12.53, 10.64], [4.99, 5.57, 8.59], [7.52, 11.66, 3.16], [5.94, 2.47, 10.79], [11.62, 10.74, 2.05], [3.43, 6.7, 2.54], [4.78, 12.51, 7.15], [9.91, 7.82, 13.47], [5.18, 7.17, 13.65], [13.49, 3.26, 8.57], [1.67, 10.0, 3.59], [10.36, 0.15, 2.89], [7.56, 9.29, 11.41], [11.54, 4.48, 11.57], [3.58, 12.52, 1.92], [7.94, 5.46, 11.24], [1.73, 2.75, 3.29], [7.6, 5.95, 5.35], [2.31, 5.13, 6.4], [11.81, 1.92, 5.12], [12.13, 0.69, 12.02], [7.67, 8.22, 7.99], [5.07, 1.72, 0.45], [2.12, 13.7, 4.95], [4.17, 8.42, 6.29], [1.49, 7.7, 13.83], [13.58, 12.43, 9.1], [7.61, 8.19, 2.45], [7.04, 1.11, 3.3], [8.99, 13.6, 10.04], [8.89, 2.76, 0.2], [13.82, 6.51, 2.97], [13.09, 11.89, 5.15], [11.32, 5.91, 6.13], [9.66, 9.58, 5.63], [10.36, 5.68, 2.63], [6.02, 4.48, 2.16], [13.23, 3.65, 0.49], [10.63, 11.34, 12.44]]}}, "density": {"method": "The volume that VASP's r²SCAN+rVV10 gave after the learned potential's quench.", "known_error": "It was about 4% under the measured density in 32 chalcogenide glasses and films.", "g_per_cm3": 5.29}, "thermal_conductivity": {"method": "Calculated by the harmonic theory of Allen and Feldman, in r²SCAN+rVV10 without spin, by our plane-wave PAW DFT code. That relaxed the cell's atoms again at its volume, to 0.003 eV/Å, and found its force constants by perturbation theory, at 300 eV and Γ. They were interpolated to 4×4×4 wavevectors. The long-ranged forces of the Born charges are left out in this cell, where the filled and empty levels at that k-point, which may be a defect's, lie within 0.5 eV, and the levels there are smeared by 0.05 eV. A mode's diffusivity sums its couplings to the others by the heat flux, and we gave that sum's delta function a Gaussian's standard deviation of 0.38 meV, which is four spacings of the lower half of the modes. The modes have Bose–Einstein statistics, and the structure is frozen at every temperature. Anharmonicity, the long free paths of sound waves, any electrons' heat and a film's interfaces are left out.", "known_error": "It usually reads low, and it failed its check on changes. For about 35 chalcogenide glasses and films at room temperature, it gave a median of about 0.75 of the measured value, and 0.6 to 1.15 for eight in ten. Most bulk selenides read about 0.7, as did Ge₂Sb₂Te₅, the best-measured film, while one laboratory's films and two Te-rich glasses mostly read high. It followed the changes among bulk Ge–Ga–Se glasses, but among like tellurides it did worse than assuming none. Other temperatures are unchecked, and many such glasses soften or crystallise below 600 K.", "at_300_k_w_per_m_k": 0.169, "along_x_y_and_z_at_300_k_w_per_m_k": [0.165, 0.18, 0.161], "by_temperature_w_per_m_k": {"100 K": 0.155, "150 K": 0.163, "200 K": 0.166, "250 K": 0.168, "300 K": 0.169, "400 K": 0.169, "500 K": 0.17, "600 K": 0.17}}, "run_times": ["r²SCAN+rVV10 relaxation, perturbation theory and Allen–Feldman sums in our DFT code (97 atoms): 1,274 s on 16 vCPUs (AMD EPYC)."]}